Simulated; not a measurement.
{"formula": "Na6CdCl8", "space_group": "Fm-3m", "property": "point defect", "of": {"defect": "Na vacancy"}, "method": {"name": "r²SCAN supercell at one k-point, searched from several starting structures in PBEsol, corrected for its size, and set against HSE06's band edges", "program": "VASP 6.6.1, with our DFT code for the band edges and the permittivity, and pydefect 0.10.1 for the correction", "known_error": "This sort of defect wasn't checked systematically, but donors' levels deeper than 0.1 eV were 0.4 eV from measured ones on average, and anion vacancies' 0.6 eV, and localised holes were up to 0.8 eV too deep; formation energies were 0.5 eV off for Schottky and Frenkel pairs, nearly all in halides, and a like calculation of neutral oxygen vacancies was 0.8 eV off."}, "notes": ["The remaining notes are on the crystal's structure and ground state.", "The gap of a halide in r²SCAN is typically 25 to 35% too narrow, by our tests."], "caution": "Some of these results are doubtful; see the notes after them.", "structure": {"cell": {"a": 11.217}, "sites": [["Na", "24d", 0, 0.25, 0.25], ["Cd", "4a", 0, 0, 0], ["Cl", "8c", 0.25, 0.25, 0.25], ["Cl", "24e", 0.2361, 0, 0]], "relaxed_in": "r²SCAN", "starting_structure": "a calculated one from the Materials Project"}, "values": {"host_band_gap_eV": 5.6, "stable_charges": [0, -1], "further_charges_may_be_stable": true, "transition_levels": [{"charges": "0/-1", "above_valence_band_eV": 1.69, "below_conduction_band_eV": 3.91, "kind": "hole localised at the defect"}], "formation_energy_with_fermi_level_at_valence_band_top_eV": {"+1": 1.91, "0": 1.61, "-1": 3.3}, "formation_energy_with_fermi_level_in_mid_gap_eV": 0.5, "growth_for_these_energies": {"favours_the_defect": "most", "chemical_potentials_from_elements_at_0_K_eV": {"Na": -3.01}, "in_equilibrium_with": ["Cl₂ gas at 1000 K and 1 bar", "solid CdCl₂ from the Materials Project"]}, "opposite_growth": {"chemical_potentials_from_elements_at_0_K_eV": {"Na": -2.08}, "in_equilibrium_with": ["elemental Cd", "solid NaCl from the Materials Project"], "adds_to_formation_energy_eV": 0.93}, "unpaired_electrons": {"0": 1, "-1": 0}, "capture_of_a_carrier": {"charge_before": 0, "captures": "electron", "zero_phonon_line_eV": 3.91, "relaxation_energy_eV": 2.04, "mean_phonon_energy_meV": 25, "huang_rhys_factor": 82.1, "classical_barrier_to_nonradiative_capture_eV": 0.43, "emission_peak_if_radiative_eV": 1.87, "emission_width_at_300_K_eV": 0.79}}, "ground_state": {"method": "r²SCAN", "program": "our DFT code", "energy_above_hull_meV_per_atom": 0, "magnetic_order": "none"}, "notes_on_the_results": {"notes": ["Charges from +3 to −1 were calculated, in a supercell of 60 atoms whose images lie 11.2 Å apart. There, at one mean-value k-point, away from Γ, VASP relaxed 17 defect structures with PBEsol, and then, with r²SCAN, the best at each charge that the defect held. A relaxation stops, often at its first step in the second functional, once it is predicted to gain under 4 meV more in the first or 8 meV in the second, and that gain is counted. One that runs out of steps may have up to 50 meV left. The size correction (after Kumagai and Oba) uses a static permittivity of 5.4.", "Aligned by the mean electrostatic potential, HSE06's valence-band top lies 0.55 eV below r²SCAN's, and its conduction-band bottom 0.19 eV above r²SCAN's, whose gap is 4.86 eV with the supercell's settings. Unless it is said below, a deep level stays put while those edges move, so its depth changes by that edge's shift.", "At the level (0/−1) the hole is localised on a pair of Cl that were 3.85 Å apart. Its energy is taken from the orbital that it empties, in the distorted cell with that orbital filled, since r²SCAN would spread it out, and moves with the valence-band top from r²SCAN to HSE06. It isn't known whether the defect can turn positive, since no starting structure put a second hole into the first one's distortion.", "At a charge of −1, its 6 nearest Cl (at first 2.81 Å away) move about 0.1 Å outwards. At a charge of 0 the defect has the localised hole. It is shared by two Cl, which close from 3.85 to 2.73 Å and hold 49% of its orbital each.", "At a charge of +1 it or the atoms near it can rearrange, but the best such structure that was found misses being stable by 0.30 eV where it comes nearest: one Cl atom nearby moves 1.1 Å towards the site, and then has 1 Cl at 1.96 Å, while one other Cl atom moves 1.1 Å towards the site.", "At a charge of 0 the defect can capture an electron from the conduction-band bottom, which frees 3.91 eV. The atoms then move, by 6.6 amu^½ Å in mass-weighted distance, and give 2.04 eV to phonons, so the emission peaks at 1.87 eV. Of that relaxation, 0.37 eV is the correction for the cell's size, mostly for the ions' polarisation beyond it. The motion and its forces are only those within the cell. By the forces that set off that motion, the phonons' mean energy is 25 meV, and so the Huang–Rhys factor is 82. That makes the band 0.53 eV wide at half its height in the cold, and 0.79 eV at 300 K. The two states' parabolas cross 0.43 eV up, which is the classical barrier to capture without light. Any error in HSE06's gap passes into these energies. Stiff modes rule the phonons' mean energy, so the Huang–Rhys factor is a lower bound. The electron is taken from its band's edge, though by this method it first traps itself in this crystal, by 0.87 eV, which would lower the zero-phonon line by as much. In our tests in GaN, this method's emission peaks were 0.15 to 0.9 eV too low.", "By this method a hole also traps itself in the perfect crystal, by 0.76 eV, so no more than the rest of its depth binds it to the defect.", "Cl₂ is taken as no richer than at 1000 K and 1 bar, and all else is at 0 K. With the Fermi level less than 2.30 eV below the conduction-band bottom its energy is below zero, so it would form until it had pushed the Fermi level back.", "Only the nearest neighbours are listed, so longer bonds may be left out. HSE06 often makes so wide a gap too narrow, by a few tenths of an eV or, in the widest, by over 2 eV, so levels may lie further from one edge or both than is given, and one just inside the true gap may be missed. The edges' error also passes into the formation energies of charged states, and of those with a shallow or localised carrier."]}, "run_times": {"this_property": ["Our DFT code, r²SCAN single point (15 atoms, 3×3×3 k-mesh): 8 s on 4 vCPUs (AMD EPYC).", "Our DFT code, HSE06 single point (15 atoms, 16 k-points): 18 s on 16 vCPUs (AMD EPYC).", "Our DFT code, r²SCAN single point with band energies (15 atoms, 4×4×4 k-mesh, bands at 4 k-points): 8 s on 4 vCPUs (AMD EPYC).", "Our DFT code, r²SCAN DFPT Γ-point phonons, permittivity and Born charges with their ground state (15 atoms, 3×3×3 k-mesh, further k-points of its own for the field's response): 25 s on 16 vCPUs (AMD EPYC).", "pydefect, finite-size charge corrections, 22 runs: 2 to 4 s each on 4 vCPUs, summing to 57 s.", "Its runs, timed or not, include those on the perfect crystal, and any on an element, but not those behind its hull of competing phases."]}}